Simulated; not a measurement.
{"formula": "La2Ir3PdAs4", "space_group": "P-4m2", "property": "Bader charges", "method": {"name": "r²SCAN, with Bader's analysis of the density", "program": "our DFT code", "known_error": "In our tests on over 100 crystals, our DFT code's and VASP's mean charges of an element differed by 0.01 e in the median, and by about 0.3 e at most, in perchlorates, where our DFT code's match a calculation with all the electrons."}, "notes": ["Sites are numbered by element in the order of the structure's list, and are given only where an element's atoms differ by 0.05 e or more.", "A Bader charge is not an oxidation state: in a salt it's usually smaller, and in an alloy it also counts how the atoms share the space.", "Our own script averages the atoms' charges, and gives any maximum of the density on a bond between two like atoms of a non-metal or metalloid to those atoms.", "Electrons between the atoms, as in an electride, count as an atom's unless the density has a maximum there.", "The values leave out spin–orbit coupling."], "structure": {"cell": {"a": 4.406, "c": 9.783}, "sites": [["La", "2g", 0, 0.5, 0.2542], ["Ir", "1a", 0, 0, 0], ["Ir", "2g", 0, 0.5, 0.6122], ["Pd", "1b", 0.5, 0.5, 0], ["As", "1c", 0.5, 0.5, 0.5], ["As", "1d", 0, 0, 0.5], ["As", "2g", 0, 0.5, 0.8639]], "relaxed_in": "r²SCAN", "starting_structure": "a calculated one from the Alexandria database"}, "values": {"mean_charges_e": {"La": 1.62, "Ir": -0.77, "Pd": -0.3, "As": -0.16}, "charges_of_unlike_sites_e": {"Ir1": -0.7, "Ir2": -0.8, "As1": -0.08, "As2": -0.07, "As3": -0.25}, "mean_basin_volumes_Å3": {"La": 20.6, "Ir": 20.9, "Pd": 18.0, "As": 17.1}}, "ground_state": {"method": "r²SCAN", "program": "our DFT code", "energy_above_hull_meV_per_atom": 28, "magnetic_order": "none"}, "run_times": {"this_property": ["Our DFT code, r²SCAN single point with Bader charges (10 atoms, 486 k-points): 61 s on 4 vCPUs (AMD EPYC)."]}}